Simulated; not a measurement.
{"formula": "Cu2HgSnS4", "space_group": "I-42m", "property": "point defect", "of": {"defect": "Hg vacancy"}, "method": {"name": "r²SCAN supercell at one k-point, searched from several starting structures in PBEsol, corrected for its size, and set against HSE06's band edges", "program": "VASP 6.6.1, with our DFT code for the band edges and the permittivity, and pydefect 0.10.1 for the correction", "known_error": "This sort of defect wasn't checked systematically, but donors' levels deeper than 0.1 eV were 0.4 eV from measured ones on average, and anion vacancies' 0.6 eV; formation energies were 0.5 eV off for Schottky and Frenkel pairs, nearly all in halides, and a like calculation of neutral oxygen vacancies was 0.8 eV off; those tests had no host whose gap r²SCAN closes."}, "notes": ["Charges from +2 to −2 were calculated, in a supercell of 48 atoms whose images lie 10.4 Å apart. There, at one mean-value k-point, away from Γ, VASP relaxed 16 defect structures with PBEsol, and then, with r²SCAN, the best at each charge that the defect held. A relaxation stops, often at its first step in the second functional, once it is predicted to gain under 4 meV more in the first or 8 meV in the second, and that gain is counted. One that runs out of steps may have up to 50 meV left. The size correction (after Kumagai and Oba) uses a static permittivity of 18.3 to 18.4 by axis, from our DFT code's perturbation theory with r²SCAN. That functional gives this crystal next to no gap, so the permittivity is a rough one, from a coarse k-mesh that avoids the points of high symmetry.", "At a charge of 0 or above, the vacancy's holes can bond the anions around it in many ways. So further starting structures brought those anions together, or moved one towards the empty site. The most promising new structures, if any, were also relaxed in r²SCAN, and count where it finds them clearly lower. A still lower one isn't ruled out.", "The remaining notes are on the crystal's structure and ground state.", "r²SCAN puts Cu's and Ag's filled d levels too high, so such a compound's gap is typically 0.6 to 1.1 eV too narrow, and can close."], "caution": "Some of these results are doubtful; see the notes after them.", "values": {"host_band_gap_eV": 0.69, "stable_charges": [0, -1, -2], "further_charges_may_be_stable": true, "transition_levels": [{"charges": "0/-1", "above_valence_band_eV": 0.03, "below_conduction_band_eV": 0.66, "kind": "shallow acceptor"}, {"charges": "-1/-2", "above_valence_band_eV": 0.14, "below_conduction_band_eV": 0.55, "kind": "shallow acceptor"}], "formation_energy_with_fermi_level_at_valence_band_top_eV": {"0": 1.95, "-1": 1.98, "-2": 2.12}, "formation_energy_with_fermi_level_in_mid_gap_eV": 1.43, "growth_for_these_energies": {"favours_the_defect": "most", "chemical_potentials_from_elements_at_0_K_eV": {"Hg": 0.0}, "in_equilibrium_with": ["the phases into which the crystal would decompose, in its place", "elemental Hg"]}}, "structure": {"cell": {"a": 5.587, "c": 10.934}, "sites": [["Cu", "4d", 0, 0.5, 0.25], ["Hg", "2a", 0, 0, 0], ["Sn", "2b", 0, 0, 0.5], ["S", "8i", 0.2399, 0.2399, 0.3588]], "relaxed_in": "r²SCAN", "starting_structure": "a calculated one from the Materials Project"}, "ground_state": {"method": "r²SCAN", "program": "our DFT code", "energy_above_hull_meV_per_atom": 6, "magnetic_order": "none"}, "notes_on_the_results": {"notes": ["Aligned by the mean electrostatic potential, HSE06's valence-band top lies 0.58 eV below r²SCAN's, and its conduction-band bottom 0.11 eV above r²SCAN's, whose gap is 0.00 eV with the supercell's settings. Since its bands meet or nearly do, r²SCAN's edges needn't be the same states as HSE06's, so whatever rests on them is rough. Spin–orbit coupling is left out, and may narrow that gap by up to a few tenths of an eV. Unless it is said below, a deep level stays put while those edges move, so its depth changes by that edge's shift.", "The level (0/−1) is shallow: no deeper state of its hole was found by a search that began in PBEsol, and a hydrogen-like model with a calculated band mass of 0.85 free-electron masses binds it by roughly 0.034 eV. The level (−1/−2) is shallow: no deeper state of its hole was found by a search that began in PBEsol, and a hydrogen-like model with a calculated band mass of 0.85 free-electron masses binds it by roughly 0.14 eV.", "At a charge of −2, its 4 nearest S (at first 2.57 Å away) move about 0.2 Å inwards.", "At a charge of 0 it or the atoms near it can rearrange, but the best such structure that was found misses being stable by 0.07 eV where it comes nearest: one S atom nearby moves 1.1 Å towards the site, and then has 1 S at 2.12 Å, 1 Cu at 2.33 Å and 1 Sn at 2.57 Å, while one other S atom moves 1.1 Å towards the site.", "These energies put the crystal 6 meV per atom above its competing phases of other formulas, which is within the functional's error, so it is taken as level with them, which narrows the chemical potentials' range or fixes them.", "With the Fermi level at the conduction-band bottom, Cu on Hg's site and a distant vacancy of Cu together cost 0.5 eV less, so there this vacancy may turn into such a pair.", "With so narrow a gap in r²SCAN the bands are far from parabolic, so the band mass is rough, and so is a shallow level's depth. Only the nearest neighbours are listed, so longer bonds may be left out."]}, "run_times": {"this_property": ["Our DFT code, r²SCAN single point (8 atoms, 75 k-points): 6 s on 4 vCPUs (AMD EPYC).", "Our DFT code, HSE06 single point with band energies, 2 runs (8 atoms, 5×5×5 k-mesh): 45 s (bands at 1 k-point) and 64 s (bands at 3 k-points) on 16 vCPUs (AMD EPYC).", "Our DFT code, HSE06 single point (8 atoms, 5×5×5 k-mesh): 38 s on 16 vCPUs (AMD EPYC).", "Our DFT code, r²SCAN single point with band energies (8 atoms, 147 k-points, bands at 4 k-points): 13 s on 4 vCPUs (Intel Xeon).", "Our DFT code, r²SCAN DFPT permittivity and Born charges with their ground state (8 atoms, 75 k-points): 9.5 min on 4 vCPUs (AMD EPYC).", "Our DFT code, r²SCAN DFPT Γ-point phonons with their ground state (8 atoms, 75 k-points): 7.8 min on 16 vCPUs (AMD EPYC).", "pydefect, finite-size charge corrections, 11 runs: 2 to 3 s each on 4 vCPUs (AMD EPYC), summing to 26 s.", "Its runs, timed or not, include those on the perfect crystal, and any on an element, but not those behind its hull of competing phases."]}}